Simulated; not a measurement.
{"material": "amorphous SiO₂/largely crystalline HfO₂ with an oxide layer of 50% Li and 50% Lu", "family": "dipole layers between amorphous silica and largely crystalline hafnia", "design": {"dopant": "Li", "codopant": "Lu", "share": 50}, "added_cations_1e14_per_cm2": {"Li": 3.63, "Lu": 3.63}, "method": "Learned potentials made this structure. NEP89 quenched the two films, and PET-MAD relaxed them, and then, with every mass set to 25 u, melted the middle of the stack at 5000 K, held it at 3200 K for 4.5 ps, cooled it to 1400 K in 9 ps and then to 100 K, and relaxed it. r²SCAN at 500 eV (PAW, Γ point, dipole correction) then relaxed it for up to 12 steps, towards 0.12 eV/Å. Atoms tagged 0 stayed where the potentials put them, and those tagged 2 moved as one body. The undoped stacks' and crystalline oxides' values were calculated beforehand in the DFT code, with the same PAW files. A threshold shift is the vacuum step of a blank, which is the same stack with a layer of HfO₂, less this stack's.", "check_against_measurements": "This method missed its check: for six elements, differences between mean shifts were 0.32 V off, where 0.25 was allowed and predicting no change gives 0.44. That supports a large change's direction, and not its size. The other quantities are unchecked. No measured shift was compared for Li. No measured shift was compared for Lu.", "limits": "There is no silicon channel, gate metal or fixed charge, and the layer was put at the interface by hand. The potentials have no explicit long-range electrostatics. PET-MAD's energies favour large dipoles more than r²SCAN's do, so it probably exaggerates differences between layers. The slab's free faces can set its gap. The melt's height is fixed by an assumed volume for each oxide, which the added thickness mostly repeats.", "note": "This is one small glass. Its step scatters from glass to glass by 0.6 to 1.2 V, depending on the layer, so only the mean of many is a prediction. A state's shares are as the DFT code divides it among the atoms, and another division would give other shares.", "zero_of_the_shifts": "The blank only adds HfO₂ to HfO₂, which should shift nothing, yet its vacuum step lies 0.26 ± 0.05 V from that of the stack with no layer, for an unknown cause. So the zero of these shifts is unsure by about that much, and those from the blank were mostly more negative than the measured ones.", "threshold_shift_of_all_cells_V": {"mean": -0.632, "standard_error": 0.084, "cells": 128, "mean_from_the_stack_with_no_layer": -0.367}, "r2SCAN": {"vacuum_step_hafnia_less_silica_eV": -0.815, "slab_gap_eV": 4.495, "highest_filled_state_shares": {"O": 0.95, "Si": 0.0, "Hf": 0.05, "Li": 0.0, "Lu": 0.0}, "lowest_empty_state_shares": {"O": 0.39, "Si": 0.0, "Hf": 0.6, "Li": 0.0, "Lu": 0.0}, "threshold_shift_V": 0.019, "largest_force_left_eV_per_angstrom": 0.061, "dopants": {"Li": {"effective_coordination_number": 3.23, "oxygen_bond_angstrom": 2.025, "share_of_its_oxygens_on_Si": 0.29, "share_of_its_oxygens_on_Hf": 0.79}, "Lu": {"effective_coordination_number": 4.74, "oxygen_bond_angstrom": 2.197, "share_of_its_oxygens_on_Si": 0.74, "share_of_its_oxygens_on_Hf": 0.47}}, "Si_O_Si_bridges": 40, "oxygens_on_one_Si": 16, "O_O_bonds": 0}, "structure_from_the_learned_potentials": {"cell_angstrom": [10.5, 10.5, 28.0], "elements": "O Si O O Si O O O Si O O O Si Si O O Si O O Si Si Si O O O O O O O Si Si O O Si O Si Si O Si O O O O O O O Si O O Si O Si O Si O Si O O O Si O O O Si O O Si Si O O O O O O Hf O O Hf O Hf O Hf O O Hf O O O O O O Hf O O Hf Hf O O Hf O Hf O O O O O O Hf Hf Hf O Hf O Hf Hf O Hf O O O O Hf O O O Hf Hf O O Hf O O O Hf O O Hf O O O Hf O O O O O Li O O Li O O Lu Li Lu O Lu O Lu Li", "tags": "1110100111100111100000000110110111001101000010001111101001101001000010112221222212112121221121211111221121111122211211221122122112221211122212211111111111111111", "positions_angstrom": [[9.779, 9.196, 10.245], [6.686, 6.94, 14.877], [5.939, 6.139, 9.029], [5.727, 4.44, 7.226], [3.167, 4.741, 15.417], [9.86, 3.636, 5.826], [4.069, 10.345, 7.564], [7.238, 6.958, 13.365], [10.362, 2.625, 13.606], [6.916, 3.925, 9.627], [4.178, 3.881, 14.45], [3.89, 1.062, 5.222], [5.192, 7.603, 6.01], [6.399, 1.031, 10.473], [1.245, 4.423, 9.847], [3.122, 5.959, 9.164], [1.49, 5.926, 9.229], [2.062, 2.992, 5.574], [9.553, 6.292, 5.984], [6.739, 4.906, 8.383], [4.602, 10.347, 6.019], [10.162, 10.208, 6.452], [0.714, 2.523, 7.762], [4.682, 3.587, 5.138], [3.867, 2.398, 7.48], [5.292, 7.773, 14.986], [0.765, 3.318, 12.394], [0.279, 1.008, 5.654], [8.854, 2.283, 8.749], [8.497, 8.591, 9.346], [3.622, 2.554, 5.861], [0.729, 6.871, 10.314], [6.952, 10.19, 11.103], [3.37, 8.554, 11.112], [6.201, 0.14, 6.187], [4.479, 6.776, 8.854], [0.565, 8.412, 10.885], [9.368, 3.966, 10.756], [4.22, 1.172, 8.506], [3.351, 1.229, 9.876], [7.399, 4.626, 5.25], [4.439, 8.884, 5.312], [8.222, 4.952, 7.697], [5.248, 6.187, 5.215], [5.79, 1.208, 9.003], [1.017, 6.368, 7.691], [5.783, 4.693, 5.633], [9.318, 7.638, 8.319], [0.554, 8.538, 12.49], [0.426, 3.434, 10.827], [4.193, 9.895, 11.558], [3.812, 0.993, 11.451], [9.73, 3.863, 14.421], [8.778, 4.847, 6.15], [7.606, 7.772, 10.378], [7.301, 9.563, 6.689], [8.658, 9.953, 5.911], [6.558, 5.459, 15.583], [1.883, 3.778, 15.46], [10.303, 7.266, 7.075], [7.646, 1.993, 10.953], [10.142, 0.188, 8.006], [4.367, 7.405, 7.38], [8.25, 3.123, 9.98], [7.586, 9.566, 8.292], [0.325, 8.695, 6.421], [10.347, 1.604, 8.773], [0.586, 2.57, 6.146], [0.454, 1.884, 10.24], [6.732, 8.081, 6.287], [9.391, 1.436, 13.072], [4.509, 7.887, 10.103], [8.723, 9.448, 20.848], [5.224, 6.725, 21.047], [1.724, 8.199, 22.433], [6.871, 0.412, 19.116], [3.465, 1.804, 22.857], [10.47, 0.363, 21.327], [5.217, 4.196, 20.85], [10.47, 5.612, 21.334], [6.919, 5.251, 19.227], [5.226, 8.198, 22.437], [7.066, 8.194, 19.07], [1.346, 8.141, 17.207], [6.971, 0.361, 21.334], [3.397, 5.44, 19.265], [6.969, 1.801, 22.862], [6.288, 3.077, 17.588], [10.474, 9.494, 22.8], [1.721, 6.725, 21.045], [1.813, 0.508, 17.12], [7.493, 6.606, 17.787], [1.72, 1.475, 21.041], [9.02, 10.144, 16.849], [8.718, 2.948, 22.438], [1.855, 9.649, 18.611], [5.29, 9.754, 17.25], [4.773, 1.51, 15.996], [5.089, 9.727, 15.234], [7.781, 7.636, 15.926], [1.718, 2.947, 22.434], [6.977, 9.495, 22.81], [3.157, 8.046, 18.897], [6.398, 9.973, 13.777], [3.473, 7.055, 22.857], [3.682, 0.063, 19.157], [4.015, 2.748, 18.785], [5.067, 4.487, 18.69], [2.748, 6.518, 17.592], [0.069, 0.862, 16.354], [10.47, 1.8, 22.858], [3.471, 5.612, 21.332], [8.722, 6.725, 21.046], [10.432, 4.515, 16.337], [5.103, 8.618, 18.884], [8.72, 1.478, 21.044], [9.927, 8.091, 16.199], [0.283, 9.462, 15.027], [3.476, 9.497, 22.808], [10.475, 7.052, 22.861], [3.241, 9.909, 14.64], [8.54, 9.626, 18.742], [5.229, 9.446, 20.852], [5.221, 1.474, 21.048], [8.83, 5.149, 17.354], [8.724, 8.199, 22.434], [6.97, 5.61, 21.335], [1.248, 5.261, 17.719], [2.014, 9.033, 10.363], [3.47, 0.361, 21.331], [6.961, 4.243, 22.811], [1.727, 9.446, 20.847], [10.116, 2.637, 17.042], [5.218, 2.949, 22.436], [10.382, 6.448, 15.222], [10.472, 10.375, 19.162], [5.151, 1.304, 18.076], [8.712, 4.198, 20.853], [6.975, 7.051, 22.862], [1.718, 4.196, 20.851], [5.864, 3.539, 15.62], [10.463, 4.243, 22.807], [3.466, 4.246, 22.808], [0.785, 1.643, 14.58], [9.246, 7.786, 18.109], [6.966, 2.643, 14.408], [2.203, 3.82, 18.995], [2.787, 6.336, 15.377], [5.273, 6.805, 17.882], [10.404, 10.191, 13.286], [5.322, 1.646, 11.567], [2.92, 1.529, 12.616], [2.936, 1.796, 14.686], [8.296, 3.866, 18.711], [6.358, 8.322, 11.912], [4.024, 4.715, 16.834], [2.013, 8.149, 14.135], [3.25, 7.676, 12.433], [7.331, 1.203, 13.055], [9.193, 5.69, 13.824]]}, "structure_after_r2SCAN": {"cell_angstrom": [10.5, 10.5, 28.0], "elements": "O Si O O Si O O O Si O O O Si Si O O Si O O Si Si Si O O O O O O O Si Si O O Si O Si Si O Si O O O O O O O Si O O Si O Si O Si O Si O O O Si O O O Si O O Si Si O O O O O O Hf O O Hf O Hf O Hf O O Hf O O O O O O Hf O O Hf Hf O O Hf O Hf O O O O O O Hf Hf Hf O Hf O Hf Hf O Hf O O O O Hf O O O Hf Hf O O Hf O O O Hf O O Hf O O O Hf O O O O O Li O O Li O O Lu Li Lu O Lu O Lu Li", "tags": "1110100111100111100000000110110111001101000010001111101001101001000010112221222212112121221121211111221121111122211211221122122112221211122212211111111111111111", "positions_angstrom": [[9.764, 9.215, 10.213], [6.586, 6.857, 14.765], [5.938, 6.141, 9.022], [5.727, 4.44, 7.226], [3.068, 4.678, 15.284], [9.86, 3.636, 5.826], [4.069, 10.345, 7.564], [7.189, 6.837, 13.274], [10.301, 2.614, 13.533], [6.912, 3.926, 9.623], [4.078, 3.798, 14.336], [3.89, 1.062, 5.222], [5.192, 7.603, 6.01], [6.373, 1.026, 10.448], [1.24, 4.423, 9.836], [3.121, 5.96, 9.161], [1.488, 5.924, 9.224], [2.062, 2.992, 5.574], [9.553, 6.292, 5.984], [6.739, 4.906, 8.383], [4.602, 10.347, 6.019], [10.162, 10.208, 6.452], [0.714, 2.523, 7.762], [4.682, 3.587, 5.138], [3.867, 2.398, 7.48], [5.195, 7.704, 14.806], [0.76, 3.325, 12.378], [0.279, 1.008, 5.654], [8.851, 2.275, 8.745], [8.488, 8.587, 9.339], [3.622, 2.554, 5.861], [0.712, 6.871, 10.292], [6.913, 10.166, 11.035], [3.333, 8.543, 11.079], [6.201, 0.14, 6.187], [4.479, 6.776, 8.854], [0.551, 8.42, 10.831], [9.361, 3.956, 10.741], [4.22, 1.172, 8.506], [3.337, 1.221, 9.859], [7.399, 4.626, 5.25], [4.439, 8.884, 5.312], [8.222, 4.952, 7.697], [5.248, 6.187, 5.215], [5.786, 1.238, 8.977], [1.017, 6.368, 7.691], [5.783, 4.693, 5.633], [9.318, 7.638, 8.319], [0.526, 8.563, 12.428], [0.422, 3.431, 10.813], [4.151, 9.878, 11.541], [3.779, 0.974, 11.434], [9.618, 3.837, 14.319], [8.778, 4.847, 6.15], [7.611, 7.747, 10.364], [7.301, 9.563, 6.689], [8.658, 9.953, 5.911], [6.448, 5.394, 15.498], [1.771, 3.735, 15.345], [10.303, 7.266, 7.075], [7.614, 1.984, 10.935], [10.142, 0.188, 8.006], [4.367, 7.405, 7.38], [8.238, 3.112, 9.976], [7.586, 9.566, 8.292], [0.325, 8.695, 6.421], [10.347, 1.604, 8.773], [0.586, 2.57, 6.146], [0.457, 1.88, 10.235], [6.732, 8.081, 6.287], [9.362, 1.434, 12.934], [4.504, 7.892, 10.089], [8.582, 9.398, 20.701], [5.082, 6.675, 20.9], [1.583, 8.15, 22.286], [6.722, 0.349, 18.976], [3.324, 1.754, 22.71], [10.329, 0.313, 21.18], [5.076, 4.146, 20.703], [10.329, 5.562, 21.187], [6.78, 5.2, 19.083], [5.084, 8.149, 22.29], [6.934, 8.134, 18.94], [1.235, 8.097, 17.058], [6.83, 0.311, 21.187], [3.274, 5.383, 19.123], [6.828, 1.751, 22.715], [6.175, 3.008, 17.477], [10.332, 9.445, 22.653], [1.58, 6.675, 20.898], [1.722, 0.462, 16.978], [7.368, 6.553, 17.661], [1.579, 1.426, 20.894], [8.859, 10.111, 16.711], [8.576, 2.898, 22.291], [1.739, 9.591, 18.468], [5.182, 9.68, 17.104], [4.694, 1.442, 15.867], [5.012, 9.653, 15.104], [7.654, 7.589, 15.806], [1.577, 2.897, 22.287], [6.836, 9.445, 22.663], [3.032, 7.995, 18.773], [6.383, 9.884, 13.696], [3.332, 7.005, 22.71], [3.56, 0.008, 19.005], [3.88, 2.679, 18.642], [4.935, 4.407, 18.563], [2.651, 6.468, 17.463], [-0.058, 0.809, 16.282], [10.329, 1.75, 22.711], [3.33, 5.562, 21.185], [8.581, 6.676, 20.899], [10.321, 4.483, 16.229], [4.979, 8.558, 18.752], [8.579, 1.428, 20.898], [9.807, 8.047, 16.073], [0.173, 9.437, 14.938], [3.334, 9.448, 22.661], [10.334, 7.003, 22.714], [3.159, 9.845, 14.548], [8.406, 9.567, 18.601], [5.088, 9.396, 20.705], [5.08, 1.424, 20.901], [8.731, 5.115, 17.255], [8.583, 8.149, 22.288], [6.829, 5.561, 21.188], [1.142, 5.222, 17.592], [1.998, 9.029, 10.294], [3.329, 0.312, 21.184], [6.82, 4.194, 22.664], [1.586, 9.396, 20.7], [10.005, 2.602, 16.924], [5.076, 2.899, 22.289], [10.263, 6.416, 15.091], [10.345, 10.332, 18.99], [5.031, 1.235, 17.945], [8.571, 4.148, 20.706], [6.834, 7.001, 22.715], [1.577, 4.146, 20.704], [5.759, 3.463, 15.51], [10.322, 4.193, 22.66], [3.325, 4.196, 22.661], [0.671, 1.594, 14.512], [9.119, 7.749, 17.977], [6.921, 2.588, 14.341], [2.07, 3.768, 18.86], [2.697, 6.275, 15.25], [5.132, 6.765, 17.725], [10.434, 10.246, 13.214], [5.291, 1.618, 11.554], [2.856, 1.495, 12.578], [2.817, 1.717, 14.659], [8.163, 3.822, 18.599], [6.316, 8.29, 11.873], [3.917, 4.645, 16.7], [1.911, 8.098, 14.081], [3.172, 7.642, 12.372], [7.31, 1.135, 13.006], [9.052, 5.661, 13.701]]}, "run_times": ["melt and quench of 2 cells with the learned potential PET-MAD, 64 runs (160 atoms): 1,886 to 5,383 s each on 4 vCPUs (AMD EPYC, Intel Xeon).", "r²SCAN relaxation, 128 runs (160 atoms): 102 to 1,441 s each on 16 vCPUs (AMD EPYC, Intel Xeon).", "HSE06 single point, 4 runs (160 atoms): 375 to 519 s each on 16 vCPUs (AMD EPYC)."]}